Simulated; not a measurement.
{"formula": "Tl3CoCl5", "space_group": "I4/mcm", "property": "infrared spectrum", "method": {"name": "r²SCAN+U+rVV10 (U = 2.3 eV on Co), from the harmonic vibrations at Γ and the Born charges, with those charges from Berry phases, and with the electronic permittivity in HSE06", "program": "dft", "known_error": "In our tests of r²SCAN on 200 measured infrared and Raman lines of 41 crystals, half of the frequencies were within 1.6% and nine in ten within 7%, soft ones worst, but no intensity was compared with a measurement; none of those tests was on a magnet."}, "notes": ["In our tests HSE06's electronic permittivity was 5% below the measured one in MnO, and 7 to 25% below PBEsol+U's in four oxides.", "By symmetry, the optical modes are 3A1g + 2B1g + 4B2g + 6Eg, seen in Raman spectra alone; 5A2u + 8Eu, seen in infrared spectra alone; and 2A1u + 3A2g + 3B1u + B2u, seen in neither.", "Only a few kinds of bond are examined in naming a mode's motion, so it may also stretch others.", "The lines are at their harmonic, transverse frequencies, and a negative one is imaginary. Stability away from Γ wasn't calculated. Intensities are areas, averaged over directions and for a mole of the formula as it's written. A relative one has the largest as 100, and is null where symmetry forbids the line. Brackets give the direction of the field that is absorbed. Only the main shares of the kinetic energy are given.", "The values leave out spin–orbit coupling.", "The remaining notes are on the crystal's structure and ground state.", "In our tests on five chlorides and bromides, the gap in r²SCAN with a U was up to 1.5 eV too narrow.", "r²SCAN+U+rVV10 can choose the wrong magnetic order, or give one to a crystal that really has none."], "caution": "Some of these results are doubtful; see the notes after them.", "values": {"infrared_active_lines": 13, "strongest_line_cm-1": null, "as_calculated_for_the_unstable_structure": {"strongest_line_cm-1": 59, "its_intensity_km_per_mol": 339, "total_intensity_km_per_mol": 1428, "highest_polar_longitudinal_frequency_cm-1": 335, "lines": [{"frequency_cm-1": -22, "symmetry": "A2u (∥ c)", "relative_intensity": 15, "raman_active": false, "kinetic_energy": "Tl 65%, Cl 33%"}, {"frequency_cm-1": 12, "symmetry": "A2g", "relative_intensity": null, "raman_active": false, "kinetic_energy": "Tl 99%"}, {"frequency_cm-1": 29, "symmetry": "B1g", "relative_intensity": null, "raman_active": true, "kinetic_energy": "Tl 100%"}, {"frequency_cm-1": 32, "symmetry": "Eg", "relative_intensity": null, "raman_active": true, "kinetic_energy": "Tl 72%, Cl 16%"}, {"frequency_cm-1": 35, "symmetry": "Eu (⊥ c)", "relative_intensity": 0, "raman_active": false, "kinetic_energy": "Tl 98%"}, {"frequency_cm-1": 37, "symmetry": "Eg", "relative_intensity": null, "raman_active": true, "kinetic_energy": "Tl 97%"}, {"frequency_cm-1": 39, "symmetry": "Eu (⊥ c)", "relative_intensity": 4, "raman_active": false, "kinetic_energy": "Tl 87%"}, {"frequency_cm-1": 42, "symmetry": "B1u", "relative_intensity": null, "raman_active": false, "kinetic_energy": "Tl 98%"}, {"frequency_cm-1": 50, "symmetry": "A1u", "relative_intensity": null, "raman_active": false, "kinetic_energy": "Cl 100%"}, {"frequency_cm-1": 51, "symmetry": "B2g", "relative_intensity": null, "raman_active": true, "kinetic_energy": "Tl 78%"}, {"frequency_cm-1": 54, "symmetry": "A1g", "relative_intensity": null, "raman_active": true, "kinetic_energy": "Tl 100%"}, {"frequency_cm-1": 59, "symmetry": "Eu (⊥ c)", "relative_intensity": 100, "raman_active": false, "kinetic_energy": "Cl 64%, Tl 24%"}, {"frequency_cm-1": 60, "symmetry": "A2g", "relative_intensity": null, "raman_active": false, "kinetic_energy": "Cl 90%", "motion": "turns CoCl₄ groups"}, {"frequency_cm-1": 63, "symmetry": "A2g", "relative_intensity": null, "raman_active": false, "kinetic_energy": "Tl 91%"}, {"frequency_cm-1": 64, "symmetry": "A2u (∥ c)", "relative_intensity": 14, "raman_active": false, "kinetic_energy": "Cl 60%, Tl 39%"}, {"frequency_cm-1": 69, "symmetry": "Eg", "relative_intensity": null, "raman_active": true, "kinetic_energy": "Cl 56%, Tl 28%, Co 16%", "motion": "shifts CoCl₄ groups"}, {"frequency_cm-1": 71, "symmetry": "Eu (⊥ c)", "relative_intensity": 16, "raman_active": false, "kinetic_energy": "Cl 84%, Tl 15%", "motion": "turns CoCl₄ groups"}, {"frequency_cm-1": 75, "symmetry": "B2u", "relative_intensity": null, "raman_active": false, "kinetic_energy": "Cl 100%", "motion": "turns CoCl₄ groups"}, {"frequency_cm-1": 84, "symmetry": "A2u (∥ c)", "relative_intensity": 28, "raman_active": false, "kinetic_energy": "Cl 66%, Tl 22%", "motion": "shifts CoCl₄ groups"}, {"frequency_cm-1": 92, "symmetry": "B1g", "relative_intensity": null, "raman_active": true, "kinetic_energy": "Cl 100%", "motion": "bends CoCl₄ groups"}, {"frequency_cm-1": 98, "symmetry": "Eg", "relative_intensity": null, "raman_active": true, "kinetic_energy": "Cl 80%, Co 18%", "motion": "turns CoCl₄ groups"}, {"frequency_cm-1": 99, "symmetry": "B2g", "relative_intensity": null, "raman_active": true, "kinetic_energy": "Cl 45%, Co 33%, Tl 22%", "motion": "shifts CoCl₄ groups"}, {"frequency_cm-1": 100, "symmetry": "B1u", "relative_intensity": null, "raman_active": false, "kinetic_energy": "Cl 98%", "motion": "bends CoCl₄ groups"}, {"frequency_cm-1": 109, "symmetry": "Eu (⊥ c)", "relative_intensity": 68, "raman_active": false, "kinetic_energy": "Cl 70%, Co 28%"}, {"frequency_cm-1": 113, "symmetry": "Eu (⊥ c)", "relative_intensity": 0, "raman_active": false, "kinetic_energy": "Cl 91%"}, {"frequency_cm-1": 123, "symmetry": "A2u (∥ c)", "relative_intensity": 10, "raman_active": false, "kinetic_energy": "Cl 64%, Co 34%", "motion": "bends CoCl₄ groups"}, {"frequency_cm-1": 124, "symmetry": "A1u", "relative_intensity": null, "raman_active": false, "kinetic_energy": "Cl 100%", "motion": "bends CoCl₄ groups"}, {"frequency_cm-1": 133, "symmetry": "Eg", "relative_intensity": null, "raman_active": true, "kinetic_energy": "Cl 89%", "motion": "bends CoCl₄ groups"}, {"frequency_cm-1": 149, "symmetry": "A1g", "relative_intensity": null, "raman_active": true, "kinetic_energy": "Cl 100%", "motion": "bends CoCl₄ groups"}, {"frequency_cm-1": 151, "symmetry": "B2g", "relative_intensity": null, "raman_active": true, "kinetic_energy": "Cl 86%", "motion": "bends CoCl₄ groups"}, {"frequency_cm-1": 153, "symmetry": "Eu (⊥ c)", "relative_intensity": 1, "raman_active": false, "kinetic_energy": "Cl 96%"}, {"frequency_cm-1": 282, "symmetry": "A1g", "relative_intensity": null, "raman_active": true, "kinetic_energy": "Cl 100%", "motion": "stretches Co–Cl symmetrically"}, {"frequency_cm-1": 283, "symmetry": "B1u", "relative_intensity": null, "raman_active": false, "kinetic_energy": "Cl 100%", "motion": "stretches Co–Cl symmetrically"}, {"frequency_cm-1": 303, "symmetry": "Eu (⊥ c)", "relative_intensity": 98, "raman_active": false, "kinetic_energy": "Cl 62%, Co 38%", "motion": "stretches Co–Cl antisymmetrically"}, {"frequency_cm-1": 303, "symmetry": "Eg", "relative_intensity": null, "raman_active": true, "kinetic_energy": "Cl 59%, Co 41%", "motion": "stretches Co–Cl antisymmetrically"}, {"frequency_cm-1": 313, "symmetry": "B2g", "relative_intensity": null, "raman_active": true, "kinetic_energy": "Cl 57%, Co 43%", "motion": "stretches Co–Cl antisymmetrically"}, {"frequency_cm-1": 314, "symmetry": "A2u (∥ c)", "relative_intensity": 67, "raman_active": false, "kinetic_energy": "Cl 56%, Co 44%", "motion": "stretches Co–Cl antisymmetrically"}]}}, "structure": {"cell": {"a": 8.222, "c": 14.502}, "sites": [["Tl", "4a", 0, 0, 0.25], ["Tl", "8h", 0.1559, 0.6559, 0], ["Co", "4b", 0, 0.5, 0.25], ["Cl", "4c", 0, 0, 0], ["Cl", "16l", 0.1548, 0.6548, 0.3453]], "relaxed_in": "r²SCAN+U+rVV10 (U = 2.3 eV on Co)", "starting_structure": "a measured one from the Crystallography Open Database"}, "ground_state": {"method": "r²SCAN+U+rVV10", "program": "dft", "energy_above_hull_meV_per_atom": 3, "magnetic_order": "antiferromagnetic"}, "notes_on_the_results": {"notes": ["The second strongest line, at 303 cm⁻¹, is 98% as strong as the strongest, so a small error could make them change places. No line or strength counts as a value, since the structure is unstable.", "The Born charges, as means over directions and each element's atoms, are 1.94 for Tl, 2.01 for Co and −1.57 for Cl. A line's dipole needn't follow from the mean Born charges, since their principal values run from −2.13 to −1.20 for Cl.", "An imaginary frequency means that in r²SCAN+U+rVV10 the crystal would distort along that vibration. Moving the atoms along the vibration at 22i cm⁻¹ would lower the space group to I4cm."]}, "run_times": {"this_property": ["r²SCAN+U+rVV10 finite-difference Γ-point phonons with their ground state (18 atoms, 32 k-points, spin-polarised): 5.9 min on 16 vCPUs (AMD EPYC).", "r²SCAN+U+rVV10 single point with Berry-phase polarisation, 14 runs (18 atoms, 4×4×4 k-mesh, spin-polarised): 17 to 57 s each on 16 vCPUs (AMD EPYC), summing to 7.5 min.", "HSE06 single point (18 atoms, 16 k-points, spin-polarised): 3.4 min on 16 vCPUs (AMD EPYC).", "HSE06 DFPT permittivity and Born charges with their ground state (18 atoms, 16 k-points, further k-points of its own for the field's response, spin-polarised): 6.7 min on 32 vCPUs (AMD EPYC).", "Together these used 8.0 vCPU-hours."]}}